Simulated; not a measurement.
{"formula": "Ta0.5Ti1.5AlC", "space_group": "P6_3/mmc", "property": "random alloy", "of": {"alloy": "(Ta1-xTix)2AlC", "x": 0.75}, "method": {"name": "r²SCAN on a special quasirandom cell of 64 atoms, at 0 K and without the entropy of mixing", "program": "The DFT code, and icet 4.0 for the arrangement", "known_error": "We have no test on such alloys, and in our tests on eight alloys of two metals, the mixing energy missed the measured or fitted one by 17 meV per atom on average, and by 48 in Cu–Au."}, "notes": ["Neither end member was found to have moments, and the cell was calculated without spin.", "The distances are means over each shared site's 3 nearest atoms.", "The formation energy is relative to ω-Ti (lower in r²SCAN than its usual form), bcc Ta, fcc Al and graphite."], "values": {"mixing_energy_meV_per_atom": -22.4, "interaction_parameter_eV_per_shared_site": -0.239, "formation_energy_eV_per_atom": -0.765, "density_g_per_cm3": 6.0, "volume_Å3_per_atom": 13.94, "volume_above_vegards_law_percent": -0.2, "mean_nearest_neighbour_distances_Å": {"Ta–C": 2.14, "Ti–C": 2.12}}, "structure": {"cell": {"a": 3.064, "c": 13.711}, "sites": [[{"Ta": 0.25, "Ti": 0.75}, "4f", "1/3", "2/3", 0.5855], ["Al", "2c", "1/3", "2/3", 0.25], ["C", "2a", 0, 0, 0]], "relaxed_in": "r²SCAN", "starting_structure": "one between the relaxed Ta2AlC and Ti2AlC, both begun in the structure of Ta2AlC, which is a calculated one from the Materials Project"}, "ground_state": {"method": "r²SCAN", "program": "dft", "energy_above_hull_meV_per_atom": 0}, "notes_on_the_results": {"notes": ["Among measured and predicted phases the hull is of Ti4Ta2Al3C3 (C2/c) and Ti2AlC (P6_3/mmc), and lies 22 meV per atom below the end members in this structure, from which the mixing energy is taken.", "The mixing energy takes the end members on the cell's own k-points, and would be −22.5 meV per atom with them on their usual meshes. In our tests on small cells of metals, the k-points left errors of up to 4 meV per atom in the mixing energy.", "The structure is the supercell's average, in Ta2AlC's symmetry, and the atoms lie up to 0.05 Å from its sites. A learned potential took the relaxation's first steps, and DFT finished it."]}, "run_times": {"this_property": ["r²SCAN single point, 5 runs (8 atoms): from 3 s (128 k-points, spin-polarised) to 11 s (432 k-points, spin-polarised, light settings) on 4 vCPUs, summing to 29 s.", "r²SCAN relaxation, 2 runs (8 atoms): 10 s (432 k-points, 5 steps) and 12 s (1,024 k-points, 4 steps) on 4 vCPUs.", "r²SCAN single point with band energies (8 atoms, 507 k-points, bands at 164 k-points): 13 s on 4 vCPUs (Intel Xeon 6975P-C).", "r²SCAN single point with density of states (8 atoms, 300 k-points, 2,400-point k-mesh for the density of states): 21 s on 4 vCPUs (Intel Xeon).", "r²SCAN+SOC single point with density of states (8 atoms, 300 k-points, 2,400-point k-mesh for the density of states): 10 s on 16 vCPUs (AMD EPYC).", "The learned potential PET-MAD, first guess at the structure, which DFT may not use (8 atoms): 12 s on 4 vCPUs (AMD EPYC).", "r²SCAN single point, 7 runs (8 atoms): from 6 s (432 k-points, light settings) to 70 s (960 k-points) on 4 vCPUs (Intel Xeon), summing to 3.1 min.", "r²SCAN single point (64 atoms, 120 k-points): 5.6 min on 16 vCPUs (Intel Xeon).", "r²SCAN relaxation (8 atoms, 432 k-points, 5 steps): 11 s on 4 vCPUs (Intel Xeon).", "r²SCAN relaxation (64 atoms, 60 k-points, 5 steps): 3.2 min on 16 vCPUs (Intel Xeon).", "r²SCAN single point with band energies (8 atoms, 507 k-points, bands at 164 k-points): 15 s on 4 vCPUs (Intel Xeon).", "The learned potential PET-MAD, relaxations of the shaken end members, with the choice of their supercell (64 atoms): 26 s on 4 vCPUs (AMD EPYC).", "icet and the learned potential PET-MAD, search for a special quasirandom structure, and its relaxation to start DFT from (64 atoms): 31 s on 4 vCPUs (AMD EPYC).", "Together these used 2.8 vCPU-hours.", "Of these, the runs added for a random alloy's supercell (methods run: r²SCAN, a learned potential) used 2.7 vCPU-hours.", "A calculation may also rest on runs that weren't added for it.", "Its runs, timed or not, include those on its pure end members."]}}